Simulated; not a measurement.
{"formula": "FeTa2S6", "space_group": "Cm", "property": "spin–orbit splittings at the band edges", "method": {"name": "r²SCAN with spin–orbit coupling", "program": "dft", "known_error": "In our tests on 11 semiconductors with no atom heavier than tellurium, r²SCAN's split-off energies were typically 5% under the measured ones (in Carrier and Wei, arXiv:cond-mat/0403409), while its gaps are usually too narrow, and its spin splittings have had only one test against measurement (Sakano et al., arXiv:1205.3005)."}, "notes": ["The bands, and so the gap, were made self-consistent with spin–orbit coupling, with no atom moved.", "Coordinates of k are in the reciprocal axes of the conventional cell.", "The remaining notes are on the crystal's structure and ground state.", "The gap in r²SCAN+rVV10 is typically 20 to 30% too narrow, by our tests."], "structure": {"cell": {"a": 5.59, "b": 9.678, "c": 6.384, "beta": 106.78}, "sites": [["Fe", "2a", 0, 0, 0], ["Ta", "4b", -0.0003, 0.3333, 0.0004], ["S", "2a", 0.6031, 0, 0.7535], ["S", "2a", 0.7646, 0, 0.2456], ["S", "4b", 0.0765, 0.1582, 0.754], ["S", "4b", 0.2392, 0.1582, 0.2468]], "relaxed_in": "r²SCAN+rVV10", "starting_structure": "a calculated one, made by putting other elements into a structure from the Materials Project or the Crystallography Open Database and relaxing it with the learned potential PET-OMat"}, "values": {"r²SCAN_gap_without_the_coupling_eV": 1.34, "r²SCAN_gap_with_the_coupling_eV": 1.26, "valence_top_at": "near k = (0.03, 0, −0.18)", "conduction_bottom_at": "near k = (0.55, 0, −0.22)", "valence_spin_splitting_meV": 2, "conduction_spin_splitting_meV": 4}, "ground_state": {"method": "r²SCAN+rVV10", "program": "dft", "energy_above_hull_meV_per_atom": 42, "magnetic_order": "none"}, "notes_on_the_results": {"notes": ["Without the coupling, neither edge is a threefold level that lies clear of the other bands, so no split-off energy is given.", "Spins at the valence edge: the band's two branches lie 1.7 meV apart. The edge lies 0.173 Å⁻¹ from Γ, where time reversal makes them meet, and 1.2 meV higher than the band there. Near Γ they part by 2αk, with α of 0.09 eV Å along [0 1 0] and next to nothing across it. But the edge lies in a direction in which they part far less, so it has been moved by something else, and no linear coefficient describes it.", "Spins at the conduction edge: the band's two branches lie 3.9 meV apart. The edge is a valley away from the k-points at which time reversal makes them meet, so it has no linear coefficient. Of such points the band comes nearest to the edge at the zone-boundary point k = (0.5, 0.5, 0), 68 meV higher, near which its branches part by 2αk, with α of 0.20 eV Å roughly along [2 2 −3] and next to nothing across it."]}, "run_times": {"this_property": ["r²SCAN single point, 2 runs (9 atoms): 11 s (63 k-points) and 23 s (240 k-points) on 4 vCPUs (AMD EPYC).", "r²SCAN single point with band energies, 3 runs (9 atoms, 63 k-points): from 10 s (bands at 10 k-points) to 28 s (bands at 136 k-points) on 4 vCPUs (AMD EPYC), summing to 53 s.", "r²SCAN+SOC single point with band energies (9 atoms, 63 k-points, with a search for the band edges over many further k-points): 33 s on 16 vCPUs (AMD EPYC).", "Together these used 15 vCPU-minutes."]}}